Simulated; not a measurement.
{"material": "amorphous SiO₂/largely crystalline HfO₂ with an oxide layer of 75% Yb and 25% In", "family": "dipole layers between amorphous silica and largely crystalline hafnia", "design": {"dopant": "Yb", "codopant": "In", "share": 25}, "added_cations_1e14_per_cm2": {"In": 1.81, "Yb": 5.44}, "method": "Learned potentials made this structure. NEP89 quenched the two films, and PET-MAD relaxed them, and then, with every mass set to 25 u, melted the middle of the stack at 5000 K, held it at 3200 K for 4.5 ps, cooled it to 1400 K in 9 ps and then to 100 K, and relaxed it. r²SCAN in VASP at 420 eV (PAW, Γ point, dipole correction) then relaxed it for up to 12 steps, towards 0.12 eV/Å. Atoms tagged 0 stayed where the potentials put them, and those tagged 2 moved as one body. A threshold shift is the vacuum step of a blank, which is the same stack with a layer of HfO₂, less this stack's. The learned potential is poor for open 4f shells, so it melted Lu in place of Yb, and only the DFT relaxation tells the two apart. There Yb is trivalent, with its 4f electrons held in the core, so their levels are left out of the gap. Our DFT code has no PAW file of Eu, Gd or Yb with 4f in the core, so VASP calculated these cells. The undoped ones are our DFT code's.", "check_against_measurements": "This method missed its check: for six elements, differences between mean shifts were 0.32 V off, where 0.25 was allowed and predicting no change gives 0.44. That supports a large change's direction, and not its size. The other quantities are unchecked. No measured shift was compared for In. No measured shift was compared for Yb.", "limits": "There is no silicon channel, gate metal or fixed charge, and the layer was put at the interface by hand. The potentials have no explicit long-range electrostatics. PET-MAD's energies favour large dipoles more than r²SCAN's do, so it probably exaggerates differences between layers. The slab's free faces can set its gap. The melt's height is fixed by an assumed volume for each oxide, which the added thickness mostly repeats.", "note": "This is one small glass. Its step scatters from glass to glass by 0.6 to 1.2 V, depending on the layer, so only the mean of many is a prediction. A state's shares are of its weight inside VASP's PAW spheres, and another division would give other shares.", "zero_of_the_shifts": "The blank only adds HfO₂ to HfO₂, which should shift nothing, yet its vacuum step lies 0.26 ± 0.05 V from that of the stack with no layer, for an unknown cause. So the zero of these shifts is unsure by about that much, and those from the blank were mostly more negative than the measured ones. This layer's mean shift is negative from the blank and positive from the stack with no layer, so the calculation doesn't show which way it moves a threshold.", "threshold_shift_of_all_cells_V": {"mean": -0.165, "standard_error": 0.072, "cells": 125, "mean_from_the_stack_with_no_layer": 0.103}, "r2SCAN": {"vacuum_step_hafnia_less_silica_eV": -1.858, "slab_gap_eV": 3.13, "highest_filled_state_shares": {"O": 0.9, "Si": 0.0, "Hf": 0.09, "In": 0.0, "Yb": 0.01}, "lowest_empty_state_shares": {"O": 0.42, "Si": 0.02, "Hf": 0.04, "In": 0.45, "Yb": 0.08}, "threshold_shift_V": 0.235, "largest_force_left_eV_per_angstrom": 0.116, "dopants": {"In": {"effective_coordination_number": 3.44, "oxygen_bond_angstrom": 2.039, "share_of_its_oxygens_on_Si": 0.14, "share_of_its_oxygens_on_Hf": 0.57}, "Yb": {"effective_coordination_number": 5.45, "oxygen_bond_angstrom": 2.212, "share_of_its_oxygens_on_Si": 0.4, "share_of_its_oxygens_on_Hf": 0.52}}, "Si_O_Si_bridges": 43, "oxygens_on_one_Si": 11, "O_O_bonds": 0}, "structure_from_the_learned_potentials": {"cell_angstrom": [10.5, 10.5, 29.0], "elements": "O Si O Si O O O Si Si Si Si O O O O O O O Si O O O O O O O O Si Si O O O Si Si Si Si O O O O O Si O Si Si O O Si O O O Si Si Si O O Si O O O O O O O O O O Si Si O O Si O O O O Hf O Hf O Hf O O O O O O O Hf O O O O Hf O Hf Hf Hf Hf Hf O O O O O O O O Hf Hf O O O O O O O O Hf Hf O O Hf O Hf O O Hf O Hf O Hf O O Hf O Hf O Hf Hf O Hf O O O In O O O O O O Yb O O Yb Yb Yb Yb Yb O In O O", "tags": "11100011011101111000110011011101001011001111000111100000000100000100000112211211111112122112122122112222121111211122211212222222211211212212112211111111111111111111", "positions_angstrom": [[8.095, 3.45, 11.611], [3.085, 2.006, 12.326], [6.402, 2.728, 9.808], [8.991, 2.382, 6.452], [5.299, 9.043, 7.352], [9.316, 6.219, 5.367], [2.445, 0.94, 13.326], [8.724, 1.923, 11.662], [4.609, 7.704, 7.935], [1.743, 4.481, 11.33], [5.186, 3.986, 13.328], [1.872, 10.01, 10.375], [9.418, 9.768, 7.714], [7.789, 0.985, 12.618], [7.163, 5.271, 9.862], [2.27, 7.435, 9.891], [4.109, 5.413, 9.643], [3.86, 3.095, 8.24], [1.38, 1.75, 6.812], [6.755, 5.609, 5.359], [2.063, 3.297, 12.4], [4.715, 7.768, 9.54], [10.026, 8.776, 5.366], [5.055, 3.831, 6.1], [10.177, 2.039, 12.276], [8.576, 1.29, 10.156], [8.08, 2.36, 7.806], [3.706, 6.819, 10.478], [5.319, 1.14, 16.432], [0.356, 5.032, 12.039], [10.437, 7.407, 7.564], [6.454, 3.847, 14.333], [5.292, 5.45, 6.033], [2.692, 6.386, 6.384], [2.592, 0.738, 9.535], [8.342, 5.941, 8.992], [4.037, 7.574, 11.95], [9.669, 5.931, 10.015], [0.071, 2.704, 6.725], [8.96, 0.892, 5.748], [1.873, 4.076, 9.787], [1.275, 8.504, 10.534], [2.796, 5.662, 11.633], [10.003, 6.392, 11.562], [9.948, 10.167, 6.216], [8.339, 5.241, 7.552], [8.464, 3.611, 5.534], [7.41, 1.639, 9.082], [7.492, 6.594, 15.954], [8.778, 6.763, 12.485], [4.493, 2.521, 12.977], [4.161, 2.634, 6.718], [5.199, 0.071, 7.867], [8.218, 5.172, 5.932], [0.951, 0.298, 6.213], [2.693, 2.35, 6.046], [10.4, 7.28, 5.933], [2.547, 5.174, 7.477], [3.906, 0.121, 8.845], [10.3, 8.71, 9.934], [8.208, 7.57, 8.833], [5.4, 6.366, 7.4], [3.919, 6.022, 5.349], [6.625, 0.3, 8.574], [1.715, 1.569, 8.375], [3.14, 1.672, 10.754], [4.995, 1.237, 6.74], [9.597, 8.398, 8.564], [3.162, 4.442, 8.804], [3.12, 7.67, 7.278], [1.366, 6.71, 5.532], [6.806, 3.993, 10.78], [5.101, 2.731, 19.986], [1.764, 9.651, 23.646], [1.765, 6.153, 23.651], [0.063, 4.63, 17.828], [4.282, 4.513, 19.446], [1.762, 2.65, 23.647], [7.927, 0.426, 14.468], [0.102, 6.19, 20.018], [4.359, 0.942, 19.491], [5.558, 6.096, 19.923], [10.318, 0.921, 17.813], [3.055, 6.096, 19.932], [4.272, 2.342, 16.088], [4.169, 4.403, 21.637], [2.217, 6.259, 16.694], [9.419, 4.408, 21.636], [2.915, 7.902, 23.222], [5.278, 7.692, 17.736], [8.233, 9.581, 18.974], [9.422, 7.901, 21.637], [3.717, 7.8, 14.576], [2.912, 0.901, 23.219], [6.69, 0.904, 21.834], [0.277, 5.738, 15.95], [0.329, 9.651, 22.117], [5.58, 6.152, 22.121], [4.343, 7.777, 19.55], [9.322, 8.0, 19.525], [9.416, 0.907, 21.634], [1.444, 4.403, 21.832], [9.455, 9.655, 23.585], [9.453, 2.655, 23.587], [0.036, 9.631, 20.055], [9.457, 6.153, 23.593], [9.416, 4.589, 14.959], [8.145, 6.279, 19.104], [1.224, 2.521, 18.107], [9.104, 4.319, 19.305], [6.694, 4.404, 21.831], [5.7, 4.494, 11.862], [7.786, 4.259, 17.488], [0.139, 7.292, 14.832], [4.165, 0.902, 21.637], [7.016, 6.152, 23.65], [4.206, 9.654, 23.595], [10.441, 7.651, 17.802], [6.671, 6.131, 17.66], [8.161, 0.903, 23.219], [2.593, 4.096, 18.347], [4.206, 6.15, 23.59], [8.165, 7.902, 23.221], [1.449, 7.902, 21.831], [2.912, 4.4, 23.221], [7.013, 2.655, 23.648], [6.696, 7.901, 21.833], [5.576, 2.654, 22.121], [7.015, 9.651, 23.647], [9.196, 0.773, 19.505], [8.241, 2.542, 19.476], [5.577, 9.652, 22.122], [0.235, 2.745, 19.871], [6.923, 9.095, 13.918], [0.326, 2.653, 22.118], [1.544, 4.889, 14.67], [8.163, 4.403, 23.22], [1.44, 0.902, 21.83], [7.863, 3.51, 15.639], [0.328, 6.154, 22.121], [1.504, 2.622, 16.02], [1.592, 6.325, 18.65], [4.171, 7.908, 21.64], [4.203, 2.652, 23.589], [9.106, 2.024, 14.971], [0.003, 9.527, 16.822], [4.576, 10.323, 15.792], [9.122, 9.572, 15.288], [5.594, 0.906, 17.975], [4.129, 4.956, 14.093], [5.02, 4.887, 17.544], [2.673, 1.25, 18.552], [3.532, 8.444, 16.546], [5.07, 9.618, 20.013], [0.75, 7.598, 11.877], [2.367, 6.571, 13.522], [2.697, 0.944, 15.367], [8.534, 7.59, 14.42], [0.274, 3.126, 13.97], [3.359, 4.339, 16.093], [1.869, 9.712, 16.123], [5.189, 8.397, 13.336], [6.753, 1.478, 15.732], [2.658, 8.157, 18.558]]}, "structure_after_r2SCAN": {"cell_angstrom": [10.5, 10.5, 29.0], "elements": "O Si O Si O O O Si Si Si Si O O O O O O O Si O O O O O O O O Si Si O O O Si Si Si Si O O O O O Si O Si Si O O Si O O O Si Si Si O O Si O O O O O O O O O O Si Si O O Si O O O O Hf O Hf O Hf O O O O O O O Hf O O O O Hf O Hf Hf Hf Hf Hf O O O O O O O O Hf Hf O O O O O O O O Hf Hf O O Hf O Hf O O Hf O Hf O Hf O O Hf O Hf O Hf Hf O Hf O O O In O O O O O O Yb O O Yb Yb Yb Yb Yb O In O O", "tags": "11100011011101111000110011011101001011001111000111100000000100000100000112211211111112122112122122112222121111211122211212222222211211212212112211111111111111111111", "positions_angstrom": [[8.129, 3.396, 11.599], [3.111, 1.977, 12.306], [6.418, 2.704, 9.809], [8.991, 2.382, 6.452], [5.299, 9.043, 7.352], [9.316, 6.219, 5.367], [2.438, 0.918, 13.3], [8.772, 1.875, 11.635], [4.609, 7.704, 7.935], [1.759, 4.46, 11.329], [5.25, 3.896, 13.32], [1.879, 9.987, 10.368], [9.418, 9.768, 7.714], [7.868, 0.905, 12.594], [7.188, 5.25, 9.874], [2.244, 7.403, 9.864], [4.111, 5.403, 9.653], [3.86, 3.095, 8.24], [1.38, 1.75, 6.812], [6.755, 5.609, 5.359], [2.105, 3.278, 12.393], [4.697, 7.761, 9.539], [10.026, 8.776, 5.366], [5.055, 3.831, 6.1], [10.232, 2.006, 12.236], [8.603, 1.257, 10.129], [8.08, 2.36, 7.806], [3.684, 6.812, 10.475], [5.39, 0.999, 16.343], [0.368, 4.998, 12.026], [10.437, 7.407, 7.564], [6.535, 3.724, 14.306], [5.292, 5.45, 6.033], [2.692, 6.386, 6.384], [2.588, 0.724, 9.527], [8.342, 5.941, 8.992], [3.98, 7.609, 11.931], [9.695, 5.915, 9.984], [0.071, 2.704, 6.725], [8.96, 0.892, 5.748], [1.878, 4.061, 9.785], [1.27, 8.485, 10.524], [2.796, 5.653, 11.642], [10.016, 6.35, 11.536], [9.948, 10.167, 6.216], [8.339, 5.241, 7.552], [8.464, 3.611, 5.534], [7.425, 1.623, 9.077], [7.653, 6.511, 15.988], [8.778, 6.702, 12.449], [4.543, 2.439, 12.942], [4.161, 2.634, 6.718], [5.199, 0.071, 7.867], [8.218, 5.172, 5.932], [0.951, 0.298, 6.213], [2.693, 2.35, 6.046], [10.4, 7.28, 5.933], [2.547, 5.174, 7.477], [3.906, 0.121, 8.845], [10.296, 8.707, 9.936], [8.208, 7.57, 8.833], [5.4, 6.366, 7.4], [3.919, 6.022, 5.349], [6.625, 0.3, 8.574], [1.715, 1.569, 8.375], [3.15, 1.65, 10.74], [4.995, 1.237, 6.74], [9.597, 8.398, 8.564], [3.162, 4.442, 8.804], [3.12, 7.67, 7.278], [1.366, 6.71, 5.532], [6.843, 3.96, 10.777], [5.181, 2.569, 19.903], [1.836, 9.49, 23.546], [1.837, 5.992, 23.55], [0.151, 4.451, 17.77], [4.379, 4.35, 19.351], [1.835, 2.49, 23.547], [8.023, 0.296, 14.414], [0.207, 6.052, 19.935], [4.452, 0.785, 19.407], [5.658, 5.93, 19.836], [10.434, 0.803, 17.742], [3.176, 5.939, 19.845], [4.341, 2.202, 16.019], [4.241, 4.242, 21.537], [2.296, 6.139, 16.634], [9.491, 4.248, 21.536], [2.987, 7.741, 23.122], [5.356, 7.524, 17.664], [8.393, 9.42, 18.802], [9.495, 7.74, 21.537], [3.769, 7.67, 14.532], [2.984, 0.741, 23.119], [6.762, 0.743, 21.733], [0.322, 5.631, 15.919], [0.401, 9.49, 22.017], [5.652, 5.992, 22.021], [4.438, 7.617, 19.469], [9.428, 7.824, 19.426], [9.488, 0.747, 21.534], [1.516, 4.242, 21.732], [9.528, 9.494, 23.485], [9.526, 2.495, 23.487], [0.13, 9.463, 19.962], [9.529, 5.992, 23.492], [9.475, 4.454, 14.954], [8.243, 6.127, 19.053], [1.308, 2.4, 18.034], [9.19, 4.147, 19.23], [6.766, 4.244, 21.731], [5.742, 4.452, 11.868], [7.866, 4.11, 17.437], [0.226, 7.14, 14.728], [4.238, 0.742, 21.537], [7.088, 5.992, 23.55], [4.278, 9.493, 23.494], [10.528, 7.446, 17.696], [6.764, 5.972, 17.628], [8.233, 0.743, 23.118], [2.675, 3.967, 18.288], [4.278, 5.99, 23.49], [8.238, 7.741, 23.121], [1.521, 7.742, 21.731], [2.984, 4.24, 23.121], [7.085, 2.494, 23.548], [6.768, 7.741, 21.733], [5.648, 2.493, 22.02], [7.087, 9.491, 23.547], [9.311, 0.612, 19.409], [8.342, 2.367, 19.375], [5.649, 9.491, 22.022], [0.312, 2.588, 19.8], [6.988, 8.991, 13.905], [0.398, 2.492, 22.018], [1.587, 4.781, 14.655], [8.236, 4.243, 23.12], [1.512, 0.741, 21.73], [7.938, 3.346, 15.592], [0.4, 5.993, 22.021], [1.601, 2.495, 15.974], [1.708, 6.157, 18.586], [4.243, 7.748, 21.54], [4.275, 2.492, 23.489], [9.192, 1.891, 14.937], [0.081, 9.381, 16.782], [4.642, 10.18, 15.702], [9.234, 9.452, 15.218], [5.661, 0.743, 17.888], [4.197, 4.843, 14.102], [5.106, 4.736, 17.473], [2.77, 1.149, 18.495], [3.61, 8.283, 16.496], [5.156, 9.46, 19.927], [0.746, 7.569, 11.862], [2.304, 6.547, 13.523], [2.762, 0.8, 15.322], [8.599, 7.503, 14.383], [0.358, 3.021, 13.959], [3.417, 4.209, 16.027], [1.956, 9.564, 16.09], [5.222, 8.357, 13.291], [6.828, 1.332, 15.65], [2.746, 7.998, 18.51]]}, "run_times": ["melt and quench of 2 cells with the learned potential PET-MAD, 64 runs (164 atoms): 4,088 to 6,541 s each on 4 vCPUs (AMD EPYC).", "r²SCAN relaxation in VASP, 127 runs (164 atoms): 902 to 9,894 s each on 16 vCPUs (AMD EPYC, Intel Xeon).", "HSE06 single point in VASP, 4 runs (164 atoms): 1,234 to 2,274 s each on 16 vCPUs (AMD EPYC).", "r²SCAN relaxation in VASP, with no result as it passed its time limit: 24,004 s on 16 vCPUs (AMD EPYC)."]}